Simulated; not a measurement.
{"formula": "BaRuF6", "space_group": "R-3m", "property": "electric field gradients and quadrupole couplings", "method": {"name": "r²SCAN", "program": "dft", "known_error": "In our tests on 74 crystals, none a known magnet or with a U, 83 quadrupole couplings lay typically 10% from the measured ones, but small ones can be far off, and in four salts with nearly degenerate d orbitals Fe's Mössbauer splittings were mostly 1.6 to 3 times too large."}, "notes": ["The gradients are for atoms at rest. Vzz is the tensor's principal value of largest size. A coupling is the size of eQVzz/h, for the isotope's tabulated quadrupole moment Q (Stone, IAEA, INDC(NDS)-0833, 2021).", "The remaining notes are on the crystal's structure and ground state.", "r²SCAN can choose the wrong magnetic order, or give one to a crystal that really has none."], "caution": "The crystal's structure or ground state is in some doubt; see the notes after the results.", "structure": {"cell": {"a": 7.496, "c": 7.205}, "sites": [["Ba", "3a", 0, 0, 0], ["Ru", "3b", 0, 0, 0.5], ["F", "18h", 0.1183, 0.8817, 0.6607]], "relaxed_in": "r²SCAN", "starting_structure": "a calculated one, made by putting other elements into a structure from the Materials Project or the Crystallography Open Database and relaxing it with the learned potential PET-OMat"}, "values": {"sites": {"Ba": {"Vzz_1e21_V_per_m2": 4.69, "asymmetry": 0.72, "Vzz_axis": "at 79° to its shortest bond (to F)", "isotope": "137Ba", "quadrupole_coupling_size_MHz": 26.8, "highest_NQR_line_MHz": 14.5}, "Ru": {"Vzz_1e21_V_per_m2": 24.7, "asymmetry": 0.46, "isotope": "101Ru", "quadrupole_coupling_size_MHz": 275, "highest_NQR_line_MHz": 79.3}, "F": {"Vzz_1e21_V_per_m2": 13.5, "asymmetry": 0.12}}}, "ground_state": {"method": "r²SCAN", "program": "dft", "energy_above_hull_meV_per_atom": 0, "magnetic_order": "antiferromagnetic"}, "notes_on_the_results": {"notes": ["The gradients are those of the magnetic state, whose order, uneven filling of the orbitals or slight distortion can give a site a gradient or an asymmetry that the structure's symmetry forbids. Where it makes a site's atoms differ, the largest is given. Vzz runs from +13.0 to +13.5 at F. An NQR line leaves out the hyperfine field of that order, which would split it.", "The remaining notes are on the crystal's structure and ground state.", "In its magnetic order, a distortion strains the crystal by up to 1.6% and shifts atoms by up to 0.01 Å, which is averaged out in the structure that is given.", "Without a U, the gap in r²SCAN of a compound with moments on an open d shell can be several times too narrow.", "The ground state leaves out spin–orbit coupling, which is strong on Ru, and can change or remove the moments, and with them the order and any gap."]}, "run_times": {"this_property": ["r²SCAN single point with electric field gradients (16 atoms, 216 k-points, spin-polarised): 34 s on 16 vCPUs (AMD EPYC)."]}}